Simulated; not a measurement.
{"formula": "AcTeI", "space_group": "Pmmn", "property": "effective masses", "method": {"name": "r²SCAN+rVV10 without spin–orbit coupling or phonons, as the bare bands' conductivity masses, averaged over each edge's carriers at 300 K", "program": "The DFT code and BoltzTraP2 26.3.1", "known_error": "In our tests against HSE06 with spin–orbit coupling, r²SCAN's mean masses were 8% off for the electrons of 12 semiconductors and 13% off for the holes of nine, which were mostly too light."}, "notes": ["The layers lie in the ab plane.", "A carrier's mass is the harmonic mean over directions.", "The distance to the next band is the least at one k-point, among the states within 0.1 eV of the edge.", "Spin–orbit coupling on its heavy atoms can change the masses markedly.", "Values are capped at 50 mₑ. A heavier mass is only rough, and the interpolation's noise can make it far too light.", "Coordinates of k are in the reciprocal axes of the conventional cell.", "The remaining notes are on the crystal's structure and ground state.", "The gap in r²SCAN+rVV10 is typically 20 to 30% too narrow, by our tests.", "With spin–orbit coupling a gap in r²SCAN+rVV10 is usually too narrow, so it needn't be nearer the real one than the gap without."], "values": {"electron_mass_mₑ": 0.63, "electron_masses_by_direction_mₑ": {"along a": 0.43, "along c": 0.58, "along b": 1.5}, "electron_mass_within_layers_mₑ": 0.66, "electron_density_of_states_mass_mₑ": 0.69, "effective_density_of_conduction_states_at_300_K_per_cm3": 1.4e+19, "conduction_bottom_at": "Γ", "distance_to_the_next_conduction_band_eV": 0.43, "hole_mass_mₑ": 0.43, "hole_masses_by_direction_mₑ": {"along b": 0.16, "along a": 1.4, "along c": "over 50"}, "hole_mass_within_layers_mₑ": 0.28, "hole_density_of_states_mass_mₑ": 1.6, "effective_density_of_valence_states_at_300_K_per_cm3": 5e+19, "valence_top_at": "zone-boundary point k = (0, 0, 0.5)", "distance_to_the_next_valence_band_eV": 0.17}, "structure": {"origin_choice": 2, "cell": {"a": 4.877, "b": 6.477, "c": 8.756}, "sites": [["Ac", "2a", 0.25, 0.25, 0.164], ["Te", "2b", 0.25, 0.75, 0.0956], ["I", "2b", 0.25, 0.75, 0.5829]], "relaxed_in": "r²SCAN+rVV10", "starting_structure": "a calculated one from the Alexandria database"}, "ground_state": {"method": "r²SCAN+rVV10", "program": "dft", "energy_above_hull_meV_per_atom": 96, "magnetic_order": "none"}, "notes_on_the_results": {"notes": ["The valence band comes within 0.02 eV of its top at Γ too.", "Holes, whose edge lies at the zone-boundary point k = (0, 0, 0.5): 0.16 mₑ along b, 1.35 along a and over 280 along c, with a harmonic mean of 0.43. Within the layers the mass runs from 0.16 mₑ along b to 1.35 along a, with a harmonic mean of 0.28. Their band comes within 0.02 eV of that edge at Γ, where the gap counts as direct. Their density-of-states mass, with all bands and valleys, is 1.59 mₑ. At the edge's own wavevector, the next band lies 0.22 eV lower. Among the states within 0.1 eV of the edge, that vertical distance falls to about 0.17 eV.", "The remaining notes are on the crystal's structure and ground state.", "The crystal's relaxation began in space group P2_1/m with 6 atoms in the primitive cell, and ended within 0.03 Å of the higher symmetry of space group Pmmn."]}, "run_times": {"this_property": ["r²SCAN+rVV10 single point with band energies (6 atoms, 36 k-points, bands at 63 k-points): 50 s on 4 vCPUs (Intel Xeon).", "r²SCAN+rVV10 single point with band energies, 5 runs (6 atoms, 36 k-points): from 25 s (bands at 161 k-points) to 41 s (bands at 320 k-points) on 16 vCPUs (Intel Xeon), summing to 2.9 min.", "BoltzTraP2, band interpolation and Boltzmann transport (6 atoms, 5 bands, 738 irreducible k-points): 29 s on 4 vCPUs (AMD EPYC).", "Together these used 51 vCPU-minutes."]}}